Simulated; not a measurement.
{"formula": "LiInTe2", "space_group": "I-42d", "property": "relaxed structure and ground state", "method": {"name": "revPBE", "program": "dft", "in_general": "The crystal is relaxed with density functional theory in a plane-wave PAW code, using revPBE, a GGA functional, with spin. DFT starts from a learned potential's guess (PET-MAD or PET-OMat) where that lies near the starting structure, and from the starting structure too where the guess goes far. A few collinear magnetic orders are tried wherever a moment survives, and the relaxation keeps the starting symmetry unless such an order lowers it. All this is at 0 K, for perfectly ordered crystals, without zero-point energy, spin–orbit coupling, a Hubbard U or long-range dispersion forces.", "caveats": ["Spin–orbit coupling, which is left out, may narrow this gap. In our tests on 257 tellurides, pooled over methods from PBE and r²SCAN to hybrids and G₀W₀, it took 0.2 eV off the gap in the median, and up to 0.6."]}, "values": {"volume_Å3_per_atom": 35.43, "density_g_per_cm3": 4.42, "formation_energy_eV_per_atom": -0.661, "band_gap_eV": 1.39, "least_direct_gap_eV": 1.39, "magnetic_order": "none"}, "structure": {"cell": {"a": 6.622, "c": 12.926}, "sites": [["Li", "4a", 0, 0, 0], ["In", "4b", 0, 0, 0.5], ["Te", "8d", 0.2462, 0.25, 0.125]], "relaxed_in": "revPBE", "starting_structure": "a calculated one from the Materials Project", "before_relaxation": {"space_group": "I-42d", "cell": {"a": 6.487, "c": 12.648}, "sites": [["Li", "4a", 0, 0, 0], ["In", "4b", 0, 0, 0.5], ["Te", "8d", 0.2435, 0.25, 0.125]]}}, "notes_on_the_results": {"notes": ["Relaxed LiInTe₂: space group I-42d, 8 atoms in the primitive cell, 35.43 Å³ per atom, 4.42 g/cm³", "Neighbours: Li has 4 Te at 2.83 Å [LiTe₄ tetrahedron]. In has 4 Te at 2.86 Å [InTe₄ tetrahedron]. Te has 2 Li at 2.83 Å and 2 In at 2.86 Å.", "Formation energy: −0.661 eV per atom, from bcc Li (space group Im-3m), tetragonal In (space group I4/mmm) and trigonal Te (space group P3_121).", "Magnetism: no moments survive from a start with parallel spins.", "Band gap (revPBE): 1.39 eV, direct, at Γ. Spin–orbit coupling, which is left out, may narrow this gap. In our tests on 257 tellurides, pooled over methods from PBE and r²SCAN to hybrids and G₀W₀, it took 0.2 eV off the gap in the median, and up to 0.6."]}, "run_times": {"this_calculation": ["revPBE single point (8 atoms, 32 k-points, spin-polarised): 7 s on 4 vCPUs (AMD EPYC).", "revPBE relaxation, 3 runs (8 atoms): from 6 s (32 k-points, 2 steps) to 9 s (147 k-points, 2 steps) on 4 vCPUs (AMD EPYC), summing to 22 s.", "revPBE single point with band energies, 2 runs (8 atoms, 32 k-points): 5 s (bands at 3 k-points) and 15 s (bands at 39 k-points) on 4 vCPUs (AMD EPYC).", "Together these used 3.3 vCPU-minutes."]}}